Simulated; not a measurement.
{"formula": "BiIrS", "space_group": "P2_13", "property": "point defect", "of": {"defect": "S vacancy"}, "method": {"name": "DD-RSH-CAM supercell at one k-point, with the atoms held where r²SCAN left them after a search in PBEsol, and corrected for its size", "program": "VASP 6.6.1, with our DFT code for the band gap and the permittivities, and pydefect 0.10.1 for the correction", "known_error": "Seven anion vacancies' levels were 0.2 eV from measured ones on average."}, "notes": ["This method has missed carriers that trap themselves on low-spin Co in its oxides, so it may miss one on Ir here, and a level near a band edge may in truth be deeper.", "The remaining notes are on the crystal's structure and ground state.", "Without spin–orbit coupling, the gap in r²SCAN of a compound of Pb, Bi or Po can be far wider than the real one, as it is in PbTe and Bi₂Te₃.", "With spin–orbit coupling a gap in r²SCAN is usually too narrow, so it needn't be nearer the real one than the gap without."], "caution": "Some of these results are doubtful; see the notes after them.", "structure": {"cell": {"a": 6.185}, "sites": [["Bi", "4a", 0.3711, 0.3711, 0.3711], ["Ir", "4a", 0.0217, 0.0217, 0.0217], ["S", "4a", 0.6175, 0.6175, 0.6175]], "relaxed_in": "r²SCAN", "starting_structure": "a calculated one from the Materials Project"}, "values": {"host_band_gap_eV": 1.2}, "ground_state": {"method": "r²SCAN", "program": "our DFT code", "energy_above_hull_meV_per_atom": 0, "magnetic_order": "none"}, "notes_on_the_results": {"notes": ["Charges from +2 to −2 were calculated, in a supercell of 48 atoms whose images lie 10.7 Å apart. There, at one mean-value k-point, away from Γ, VASP relaxed 14 defect structures with PBEsol, and then, with r²SCAN, the best at each charge that the defect held. A relaxation stops, often at its first step in the second functional, once it is predicted to gain under 4 meV more in the first or 8 meV in the second, and that gain is counted. One that runs out of steps may have up to 50 meV left. The size correction (after Kumagai and Oba) uses a static permittivity of 26.", "VASP then ran DD-RSH-CAM on two of the defect's structures and on the perfect cell, with the atoms held. Those are the states that were stable in r²SCAN or might become so, and the hybrid hasn't tested any other charge. The valence-band top is the perfect cell's highest level, moved by r²SCAN's step from its k-point to the true top, and the gap of 1.2 eV is DD-RSH-CAM's by our DFT code. These values leave out spin–orbit coupling, which narrows the ground state's gap by 0.18 eV. DD-RSH-CAM's share of exact exchange falls from 100% at short range to 5% at long range, which is the inverse of the crystal's electronic permittivity, and is half way between at 0.3 Å. Where a band edge is made of d levels whose shell isn't full, DD-RSH-CAM's gap can be far too wide: by 1 to 3 eV in the monoxides from MnO to NiO (Liu et al., 2020, J. Phys.: Condens. Matter 32, 015502). In our tests it is 0.7 eV too wide in TiO₂, whose shell is empty, and in LiCoO₂, whose cobalt has no moment, it is 6.5 eV where HSE06 gives 4.2.", "A carrier is widely spread in the hybrid. In so small a cell its exchange with itself and the size correction then make its level too deep, so that isn't settled.", "As the Fermi level rises through the gap, the defect's charge seems to go from 0 to −1. (0/−1) isn't settled, and came out 0.91 eV above the valence-band top and 0.29 eV below the conduction-band bottom. No positive state was found to be stable in the gap.", "Counting from the valence-band top, the study from r²SCAN's energies, in HSE06's gap of 1.4 eV, has (0/−1) at 1.18 eV. That puts (0/−1) 0.22 eV below HSE06's conduction-band bottom.", "At a charge of 0, its 3 nearest Ir (at first 2.46 Å away) move about 0.1 Å outwards, and its nearest Bi (at first 2.64 Å away) moves about 0.5 Å inwards. At a charge of −1, with one unpaired electron and 57% of the atoms' spin on four Ir, its 3 nearest Ir (at first 2.46 Å away) move about 0.1 Å outwards, and its nearest Bi (at first 2.64 Å away) moves about 0.5 Å inwards.", "At a charge of −1 a carrier has a wide orbital, which in so small a cell gains up to 0.10 eV too much by exchange with itself, so it may be bound that much less."]}, "run_times": {"this_property": ["Our DFT code, r²SCAN DFPT permittivity and Born charges with their ground state (12 atoms, 5×5×5 k-mesh, further k-points of its own for the field's response): 15 s on 16 vCPUs (AMD EPYC).", "Our DFT code, RPA@r²SCAN dielectric matrix at one q-point with its ground state (12 atoms, 4 k-points, 987 empty bands, 150 eV screening cutoff): 18 s on 16 vCPUs (AMD EPYC).", "Our DFT code, DD-RSH-CAM single point (12 atoms, 54 k-points): 34 s on 16 vCPUs (AMD EPYC).", "Our DFT code, DD-RSH-CAM's screened stand-in single point with band energies (12 atoms, 54 k-points, bands at 4 k-points): 88 s on 16 vCPUs (AMD EPYC).", "Our DFT code, r²SCAN single point (12 atoms, 54 k-points): 10 s on 4 vCPUs (AMD EPYC).", "Our DFT code, HSE06 single point with band energies (12 atoms, 54 k-points, bands at 4 k-points): 89 s on 16 vCPUs (AMD EPYC).", "Our DFT code, r²SCAN single point with band energies (12 atoms, 5×5×5 k-mesh, bands at 4 k-points): 10 s on 4 vCPUs (AMD EPYC).", "Our DFT code, r²SCAN DFPT Γ-point phonons, permittivity and Born charges with their ground state (12 atoms, 5×5×5 k-mesh, further k-points of its own for the field's response): 46 s on 16 vCPUs (AMD EPYC).", "pydefect, finite-size charge corrections, 15 runs: 2 s each on 4 vCPUs, summing to 30 s.", "Its runs, timed or not, include those on the perfect crystal, and the semilocal search for the defect's structures."]}}